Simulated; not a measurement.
{"film": "amorphous In–Ga–Zn oxide (In:Ga:Zn = 2:1:1)", "defect": "an oxygen vacancy", "method": "Plane-wave PAW DFT in VASP 6.6.1, with the potentials In_d, Ga_d_GW, Zn, O and H, at 450 eV, in a periodic amorphous cell of about 72 metal atoms, made self-consistent at the one k-point (¼, ¼, ¼). Each run begins with a rough one in PBEsol, which in a charged cell gives a BRMIX warning, as it starts from neutral atoms. Every run is a single point at a structure that r²SCAN relaxed in our DFT code, in a cell that a learned potential had quenched. A defect's structure is a minimum from a search about one site. It needn't be the lowest there, nor its charge the stable one. The cell has one defect for about 100 O, and a uniform background cancels any charge. Its O are matched to the perfect film's by the least movement, which also names any vacant site, and a distance from the defect is from the nearest of that site and its H. The O K edge is the absorption of X-rays by one O's 1s electron, in the dipole approximation, as the mean of three polarisations. The cell is made self-consistent, without spin, with a whole 1s electron or half of one taken from that O and from the cell, in the meta-GGA r²SCAN or LAK. With that density held, the empty levels are found at four special k-points. A line's energy is its level, plus the cost in total energy of the whole hole in the same functional, plus one constant for each method, which puts crystalline ZnO's highest peak at 537.6 eV, the median of seven published spectra, which span 1.1 eV. Lines are Gaussians, 1 eV wide at half height, and there are no vibrations or excitations of a second electron. Everything is for 528 to 548 eV. The edge is where the cross-section first reaches 0.25 Mb, the mean energy is weighted by it, and a peak is a maximum that stands out by 3% of the highest. An initial-state shift is the depth of r²SCAN's 1s level with no hole, less the mean in the perfect cell. For that, the levels of the half of the atoms that lie furthest from the defect are aligned with the perfect cell's. The O is the hydroxyl's, or at a vacancy the one within 4 Å whose level the vacancy changes most, up or down. It's compared with the O at the same site of the perfect film. A film's spectrum would be the mean over all its O. In, Ga and Zn count as bonded to O within 2.65, 2.35 and 2.5 Å, and to H within 2.45, 2.2 and 2.25, and H to O within 1.3.", "film's_making": "The film is modelled by 8 cubic, periodic and stoichiometric cells of 171 atoms, with no surface and no hydrogen of their own. A learned potential cooled each from a melt, at 10 K/ps from 1,900 to 700 K, at no pressure. r²SCAN relaxed the cells to zero pressure, though a cube keeps a shear stress of about 1 GPa, and aged them: it put a vacancy (neutral, and +2) or a proton at each O, or a hydride beside each metal atom, relaxed, undid that and relaxed again, and kept any form that was over 0.04 eV lower with no O–O or metal–metal bond. A wider search can still find lower ones. A sputtered or ALD film isn't made so, and its structure may differ.", "known_errors": "At three sites in r²SCAN with a whole hole, a 3×3×3 mesh in place of the four k-points changed the cross-section by 1% on average, and moved the edge and peaks by at most 0.1 eV, though a faint peak can come or go. No larger cell was tried, and no second code has repeated a spectrum.", "lab_check": "Six measured peaks of crystalline β-Ga₂O₃, In₂O₃ and Mg(OH)₂ were compared with our nearest ones. On the scale that we had fixed beforehand, from the highest peaks of ZnO and MgO, r²SCAN's with a whole hole were 1.0 eV off on average, or 30% of the peaks' spacing, which misses our bar of 15%. That matched different peaks of MgO, so after seeing the spectra we set the scale here on ZnO alone. On it the miss is 0.5 eV (15%) with a whole hole in either functional, which is no fresh test. Half a hole does as well on the oxides, but gives no separate first peak in the hydroxide. The heights weren't checked, and we found no measured spectrum of a film like these or of a defect.", "series": "O K edges: oxygen vacancies in amorphous In–Ga–Zn oxide (In:Ga:Zn = 2:1:1)", "cell": {"name": "cell 2, site 84, from a later search", "atoms_with_no_defect": "In36 Ga18 Zn18 O99", "side_Å": 13.01, "film's_density_g/cm³": 6.1}, "charge": "0", "metals_about_the_vacant_site_in_the_perfect_film": "In2GaZn", "atoms_within_4_Å_of_the_defect_or_described_below,_by_their_numbers_in_this_cell,_xyz_in_Å": "the vacant site: 0.00 0.00 0.00; O 107: 0.28 -1.37 -1.24; O 83: -1.36 1.21 -1.01; Ga 37: -0.42 0.11 -2.13; Zn 65: 1.98 -0.91 0.25; In 21: -0.96 -2.13 0.23; In 2: -0.77 2.34 0.81; O 152: 0.81 -2.09 1.47; O 94: 2.67 0.71 -0.85; In 0: 0.95 1.07 2.65; O 157: 2.70 0.14 1.80; O 114: -2.89 -1.51 -0.44; O 100: 0.87 1.00 -3.03; O 72: -1.85 -1.90 2.13; O 149: 0.92 3.35 -0.68; Zn 68: 1.93 2.27 -1.91; O 161: -2.76 1.71 1.41; Zn 55: -0.19 -1.76 3.19; In 7: -3.31 -0.40 1.49; O 147: -1.76 -0.69 -3.21; O 79: 2.92 -2.05 -1.16; Zn 60: -3.36 -0.11 -1.73; O 140: 0.70 3.25 2.05; Ga 44: -2.23 2.73 -1.76; In 16: 1.37 -3.16 -1.97", "about_this_form": ["In r²SCAN this form's highest filled level lies 0.3 to 0.7 eV under the conduction edge. ", "The perfect film here is a lower form of the cell, to which the search for this defect led.", "The film doesn't go back once this defect is undone, so its changes include a lasting rearrangement."], "O": "atom 147", "is": "the most changed O within 4 Å", "neighbours_(and_how_many_O_each_metal_has)": "Ga at 1.90 Å (4 O), In at 2.11 Å (5 O), In at 2.21 Å (6 O), Zn at 2.25 Å (5 O)", "from_the_defect_Å": 3.72, "in_the_perfect_film": "Ga at 2.06 Å (5 O), Zn at 2.09 Å (5 O), In at 2.11 Å (6 O), In at 2.23 Å (6 O)", "moved_from_there_Å": 0.24, "initial-state_shift_in_r²SCAN_eV": 0.75, "of_which_the_change_from_the_perfect_film_eV": 0.96, "absorption_in_the_perfect_film": {"cross-section_in_Mb_at_every_0.5_eV_from_528_eV": {"r²SCAN, whole hole": "0.00 0.00 0.00 0.00 0.01 0.02 0.06 0.15 0.30 0.53 0.75 0.83 0.82 0.84 0.90 0.88 0.76 0.76 0.87 0.89 0.78 0.66 0.57 0.53 0.55 0.54 0.53 0.56 0.55 0.48 0.39 0.35 0.34 0.33 0.31 0.29 0.27 0.26 0.27 0.29 0.33", "r²SCAN, half a hole": "0.00 0.00 0.00 0.01 0.03 0.06 0.12 0.21 0.35 0.53 0.69 0.77 0.79 0.83 0.95 0.93 0.85 0.95 1.10 1.09 0.98 0.83 0.71 0.69 0.68 0.67 0.71 0.75 0.69 0.56 0.47 0.44 0.45 0.42 0.37 0.32 0.31 0.31 0.31 0.35 0.37", "LAK, whole hole": "0.00 0.00 0.00 0.00 0.01 0.03 0.07 0.16 0.30 0.50 0.72 0.81 0.82 0.86 0.92 0.86 0.72 0.74 0.85 0.84 0.73 0.62 0.55 0.50 0.52 0.52 0.51 0.54 0.54 0.47 0.39 0.34 0.34 0.33 0.31 0.28 0.26 0.25 0.26 0.29 0.33"}, "peaks_in_eV_(and_Mb)": {"r²SCAN, whole hole": "535.2 (0.91), 537.3 (0.90), 541.7 (0.56)", "r²SCAN, half a hole": "535.2 (0.97), 537.2 (1.11), 541.5 (0.75)", "LAK, whole hole": "535.1 (0.92), 537.2 (0.86), 541.7 (0.55)"}, "edge_eV": {"r²SCAN, whole hole": 531.85, "r²SCAN, half a hole": 531.65, "LAK, whole hole": 531.85}, "mean_energy_eV": {"r²SCAN, whole hole": 538.36, "r²SCAN, half a hole": 538.6, "LAK, whole hole": 538.36}}, "absorption_with_the_defect": {"cross-section_in_Mb_at_every_0.5_eV_from_528_eV": {"r²SCAN, whole hole": "0.00 0.00 0.00 0.00 0.00 0.00 0.02 0.07 0.17 0.39 0.70 0.89 0.92 0.97 1.00 0.99 0.98 0.95 0.84 0.84 0.87 0.73 0.54 0.45 0.41 0.41 0.44 0.43 0.42 0.45 0.45 0.41 0.38 0.36 0.34 0.29 0.25 0.24 0.22 0.22 0.24", "r²SCAN, half a hole": "0.00 0.00 0.00 0.00 0.00 0.01 0.05 0.12 0.23 0.44 0.64 0.74 0.82 0.95 1.00 1.04 1.11 1.10 1.07 1.17 1.16 0.95 0.74 0.61 0.55 0.55 0.55 0.54 0.57 0.59 0.55 0.49 0.45 0.44 0.39 0.33 0.30 0.27 0.25 0.26 0.28", "LAK, whole hole": "0.00 0.00 0.00 0.00 0.00 0.00 0.02 0.08 0.18 0.39 0.68 0.85 0.90 0.97 1.01 1.00 0.96 0.91 0.80 0.80 0.84 0.69 0.51 0.42 0.38 0.39 0.42 0.42 0.41 0.43 0.44 0.41 0.38 0.35 0.34 0.29 0.25 0.23 0.22 0.22 0.23"}, "peaks_in_eV_(and_Mb)": {"r²SCAN, whole hole": "535.0 (1.00), 537.9 (0.88), 542.8 (0.46)", "r²SCAN, half a hole": "536.2 (1.13), 537.7 (1.20), 542.4 (0.59)", "LAK, whole hole": "535.1 (1.01), 537.9 (0.84), 542.8 (0.45)"}, "edge_eV": {"r²SCAN, whole hole": 532.23, "r²SCAN, half a hole": 532.05, "LAK, whole hole": 532.21}, "mean_energy_eV": {"r²SCAN, whole hole": 538.25, "r²SCAN, half a hole": 538.52, "LAK, whole hole": 538.24}}, "change_from_the_perfect_film_eV": {"edge": {"r²SCAN, whole hole": 0.38, "r²SCAN, half a hole": 0.39, "LAK, whole hole": 0.36}, "mean energy": {"r²SCAN, whole hole": -0.11, "r²SCAN, half a hole": -0.08, "LAK, whole hole": -0.12}}, "run_times": ["r²SCAN ground state, with core levels and field gradients, in VASP, 2 runs (170 to 171 atoms): 642 to 908 s each on 16 vCPUs (AMD EPYC).", "r²SCAN single point with a core hole, and its absorption at that density, in VASP, 2 runs (170 to 171 atoms): 2,047 to 2,080 s each on 16 vCPUs (AMD EPYC, Intel Xeon).", "r²SCAN single point with half a core hole, and its absorption at that density, in VASP, 2 runs (170 to 171 atoms): 1,456 to 1,816 s each on 16 vCPUs (AMD EPYC, Intel Xeon).", "LAK single point with a core hole, and its absorption at that density, in VASP, 2 runs (170 to 171 atoms): 2,336 to 2,502 s each on 16 vCPUs (AMD EPYC).", "LAK ground state, with core levels and field gradients, in VASP, 2 runs (170 to 171 atoms): 497 to 1,091 s each on 16 vCPUs (AMD EPYC, Intel Xeon)."]}